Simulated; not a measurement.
{"material": "Cu(001) on HfC(110) (rock salt structure)", "family": "metal films on conducting carbides and nitrides", "design": {"metal": "Cu(001)", "substrate": "HfC(110)"}, "interface": "Cu(001) on HfC(110) (rock salt structure)", "metal_structure": "fcc", "model": "A clean film on a clean face, at 0 K. It is strained to a common cell with at least six of its atoms to a layer, and never to a smaller one or a multiple of that, even where the two lattices match, so it usually meets the face at many different sites. The work of adhesion is the work to part them, or twice the metal's surface energy if that is less. The contact angle follows from it by the Young–Dupré equation.", "method": "r²SCAN+rVV10 with PAW at 450 eV, in the DFT code. The learned potential PET-MAD searched for the face's reconstruction and the film's placing, and DFT relaxed the lowest that it found, with the ceramic's lower half held and the film's outer layers rigid. There is no dipole correction. The ceramic's surface energy is that of the lowest reconstruction that PET-MAD found in short searches of the face's smallest cell and of larger ones, by r²SCAN+rVV10, with its own PAW datasets and a smooth cutoff centred on 390 eV. It was relaxed on the slab's top, and the underside's share was taken off, so that the value is for a slab with it on both faces. A longer search might lower it. Each material's crystal, the ceramic's surface energy, the metal's and an insulator's band edges were calculated once beforehand, and aren't among this design's timed runs. The crystals and edges are from the DFT code, and a surface energy whose method isn't given above is from the DFT code.", "check_against_measurements": {"summary": "The work of adhesion was compared with published wetting, mostly read at second hand (Samsonov 1980, Xiao 1996, Nicholas 1998, Frage 2002, and others). Nearly all is of liquid drops, whose works were divided by 0.78, the median ratio of the liquids' measured tensions to the calculated surface energies. Only six pairs on these crystals were scored, too few for a verdict. Changes between Ag, Cu, Co and Ni on TiN were 0.89 J/m² off, against 1.68 for predicting none. The one change of substrate was 2.7 J/m² off, against a single doubtful angle for Co on ZrN, so the least change is supported only for a change of metal. On TiN and TiC, Ag, Cu, Co and Sn came out 0.5 to 1.2 J/m² too high. Pairs that reacted in the laboratory or were disputed were left out, though some are allowed here, such as Co on TiC. The angle was not scored, and the height is unchecked. Those six are all on the rock salt structure. Two that were found later, Cu on Mo₂C and Ag on Ti₂SnC, were missed by 0.1 and 0.2 J/m². The second was calculated to wet fully, so its value is just twice silver's surface energy. The other structures are unchecked, as are films of Sb, Bi and compounds.", "properties": {"work of adhesion": {"bar": "missed, with an error in a change of 1.30 J/m² where at most 0.45 was allowed, on 4 independent changes where 8 were needed", "least_change_taken_as_resolved": "1.5 J/m²"}}}, "caution": "Some of these results are doubtful; see the notes after them.", "work_of_adhesion_J_per_m2": null, "work_to_part_J_per_m2": null, "work_to_part_before_sides_relax_J_per_m2": null, "work_to_part_by_PET_MAD_J_per_m2": null, "given_back_as_sides_relax_J_per_m2": null, "contact_angle_degrees": null, "metal_surface_energy_J_per_m2": 2.02, "ceramic_surface_energy_mean_of_both_faces_J_per_m2": 3.9, "first_layer_above_highest_ceramic_atom_angstrom": 1.89, "first_layer_to_nearest_ceramic_atom": {"Cu–C": {"least_angstrom": 1.95, "mean_angstrom": 2.58, "film_atoms": 12, "film_atoms_near_the_least": 6, "near_means_within_angstrom": 0.35}, "Cu–Hf": {"least_angstrom": 2.56, "mean_angstrom": 2.75, "film_atoms": 12, "film_atoms_near_the_least": 12, "near_means_within_angstrom": 0.35}}, "in_the_top_angstrom_of_a_cell_of_the_bare_face": "1 C and 1 Hf, for the reconstruction under the film", "area_angstrom2": 75.8, "film_principal_strains": [0.028, -0.0308], "angle_as_laid_between_film_shortest_in_plane_bond_and_face_shortest_repeat_degrees": 27.9, "k_mesh": [5, 2, 1], "structure_relaxed_by_PET_MAD": {"cell_angstrom": [[3.274, 4.63, 0.0], [-9.822, 9.26, 0.0], [0.0, 0.0, 25.052]], "elements": ["C", "C", "C", "C", "C", "Hf", "Hf", "Hf", "Hf", "Hf", "C", "C", "C", "C", "C", "Hf", "Hf", "Hf", "Hf", "Hf", "C", "C", "C", "C", "C", "Hf", "Hf", "Hf", "Hf", "Hf", "C", "C", "C", "C", "C", "Hf", "Hf", "Hf", "Hf", "Hf", "C", "C", "C", "C", "C", "Hf", "Hf", "Hf", "Hf", "Hf", "Cu", "Cu", "Cu", "Cu", "Cu", "Cu", "Cu", "Cu", "Cu", "Cu", "Cu", "Cu", "Cu", "Cu", "Cu", "Cu", "Cu", "Cu", "Cu", "Cu", "Cu", "Cu", "Cu", "Cu", "Cu", "Cu", "Cu", "Cu", "Cu", "Cu", "Cu", "Cu", "Cu", "Cu", "Cu", "Cu", "Cu", "Cu", "Cu", "Cu", "Cu", "Cu", "Cu", "Cu", "Cu", "Cu", "Cu", "Cu"], "positions_angstrom": [[-6.548, 11.575, 5.5], [-3.274, 6.945, 5.5], [-6.548, 6.945, 5.5], [0.0, 2.315, 5.5], [0.0, 6.945, 5.5], [-6.548, 9.261, 5.58], [-3.274, 4.631, 5.58], [-3.274, 9.261, 5.58], [-0.0, 0.001, 5.58], [-0.0, 4.631, 5.58], [-4.912, 9.261, 7.022], [-1.638, 4.631, 7.022], [-4.912, 4.631, 7.022], [-8.186, 9.261, 7.022], [1.637, 4.631, 7.022], [-4.911, 11.576, 7.056], [-1.637, 6.946, 7.056], [-4.911, 6.946, 7.056], [1.637, 2.316, 7.056], [-1.637, 2.316, 7.056], [-6.548, 11.576, 8.716], [-3.274, 6.945, 8.716], [-6.548, 6.945, 8.716], [0.0, 2.315, 8.716], [0.0, 6.945, 8.716], [-6.548, 9.26, 8.716], [-3.274, 4.63, 8.716], [-3.274, 9.26, 8.716], [0.0, 0.0, 8.716], [0.0, 4.63, 8.716], [-4.913, 9.254, 10.38], [-1.636, 4.638, 10.398], [-4.914, 4.634, 10.395], [-8.189, 9.257, 10.381], [1.638, 4.632, 10.396], [-4.916, 11.569, 10.325], [-1.636, 6.954, 10.391], [-4.922, 6.944, 10.393], [1.63, 2.313, 10.367], [-1.63, 2.319, 10.364], [-6.58, 11.57, 11.96], [-3.274, 6.966, 11.944], [-6.599, 6.941, 11.991], [0.047, 2.308, 12.026], [0.06, 6.948, 12.011], [-6.538, 9.259, 11.878], [-3.285, 4.653, 11.899], [-3.284, 9.244, 11.899], [0.008, -0.031, 11.886], [-0.003, 4.662, 11.891], [4.1, 8.918, 14.321], [1.771, 7.128, 13.237], [-0.528, 6.664, 13.902], [0.973, 9.647, 14.262], [-1.522, 8.931, 14.209], [-0.134, 11.856, 13.862], [-2.594, 11.287, 13.844], [-1.454, 14.156, 14.212], [-3.92, 13.516, 14.328], [-5.018, 11.654, 13.128], [-4.872, 16.038, 13.272], [3.122, 5.314, 14.37], [2.472, 3.496, 15.913], [3.529, 7.101, 15.929], [1.32, 5.991, 15.925], [2.451, 9.371, 16.035], [0.196, 8.159, 15.954], [1.298, 11.652, 15.932], [-0.883, 10.522, 15.911], [-3.089, 9.325, 15.979], [-2.005, 12.702, 15.96], [-4.198, 11.596, 15.864], [-3.069, 15.132, 15.916], [-5.257, 13.994, 16.125], [4.036, 8.767, 17.771], [1.854, 7.609, 17.771], [-0.329, 6.452, 17.771], [0.762, 9.924, 17.771], [-1.42, 8.767, 17.771], [-0.329, 12.239, 17.771], [-2.512, 11.082, 17.771], [-1.42, 14.554, 17.771], [-3.603, 13.397, 17.771], [-5.786, 12.239, 17.771], [-4.695, 15.712, 17.771], [2.945, 5.294, 17.771], [2.399, 3.558, 19.552], [3.491, 7.03, 19.552], [1.308, 5.873, 19.552], [2.399, 9.345, 19.552], [0.217, 8.188, 19.552], [1.308, 11.66, 19.552], [-0.875, 10.503, 19.552], [-3.058, 9.345, 19.552], [-1.966, 12.818, 19.552], [-4.149, 11.66, 19.552], [-3.058, 15.133, 19.552], [-5.24, 13.976, 19.552]]}, "structure_relaxed_by_DFT": {"cell_angstrom": [[3.274, 4.63, 0.0], [-9.822, 9.26, 0.0], [0.0, 0.0, 25.052]], "elements": ["C", "C", "C", "C", "C", "Hf", "Hf", "Hf", "Hf", "Hf", "C", "C", "C", "C", "C", "Hf", "Hf", "Hf", "Hf", "Hf", "C", "C", "C", "C", "C", "Hf", "Hf", "Hf", "Hf", "Hf", "C", "C", "C", "C", "C", "Hf", "Hf", "Hf", "Hf", "Hf", "C", "C", "C", "C", "C", "Hf", "Hf", "Hf", "Hf", "Hf", "Cu", "Cu", "Cu", "Cu", "Cu", "Cu", "Cu", "Cu", "Cu", "Cu", "Cu", "Cu", "Cu", "Cu", "Cu", "Cu", "Cu", "Cu", "Cu", "Cu", "Cu", "Cu", "Cu", "Cu", "Cu", "Cu", "Cu", "Cu", "Cu", "Cu", "Cu", "Cu", "Cu", "Cu", "Cu", "Cu", "Cu", "Cu", "Cu", "Cu", "Cu", "Cu", "Cu", "Cu", "Cu", "Cu", "Cu", "Cu"], "positions_angstrom": [[-6.548, 11.575, 5.5], [-3.274, 6.945, 5.5], [-6.548, 6.945, 5.5], [0.0, 2.315, 5.5], [0.0, 6.945, 5.5], [-6.548, 9.261, 5.58], [-3.274, 4.631, 5.58], [-3.274, 9.261, 5.58], [-0.0, 0.001, 5.58], [-0.0, 4.631, 5.58], [-4.912, 9.261, 7.022], [-1.638, 4.631, 7.022], [-4.912, 4.631, 7.022], [-8.186, 9.261, 7.022], [1.637, 4.631, 7.022], [-4.911, 11.576, 7.056], [-1.637, 6.946, 7.056], [-4.911, 6.946, 7.056], [1.637, 2.316, 7.056], [-1.637, 2.316, 7.056], [-6.548, 11.576, 8.716], [-3.274, 6.945, 8.716], [-6.548, 6.945, 8.716], [0.0, 2.315, 8.716], [0.0, 6.945, 8.716], [-6.548, 9.26, 8.716], [-3.274, 4.63, 8.716], [-3.274, 9.26, 8.716], [0.0, 0.0, 8.716], [0.0, 4.63, 8.716], [-4.915, 9.254, 10.373], [-1.634, 4.638, 10.39], [-4.91, 4.634, 10.391], [-8.187, 9.255, 10.376], [1.642, 4.632, 10.388], [-4.918, 11.571, 10.31], [-1.63, 6.952, 10.356], [-4.919, 6.942, 10.351], [1.638, 2.306, 10.339], [-1.628, 2.319, 10.339], [-6.579, 11.572, 11.946], [-3.272, 6.97, 11.927], [-6.576, 6.932, 11.968], [0.036, 2.308, 12.001], [0.044, 6.94, 11.985], [-6.534, 9.255, 11.884], [-3.282, 4.658, 11.896], [-3.283, 9.241, 11.893], [0.003, -0.038, 11.888], [0.002, 4.654, 11.882], [4.11, 8.928, 14.304], [1.758, 7.125, 13.208], [-0.546, 6.678, 13.866], [0.972, 9.65, 14.253], [-1.521, 8.942, 14.193], [-0.137, 11.856, 13.852], [-2.607, 11.295, 13.835], [-1.451, 14.163, 14.195], [-3.918, 13.504, 14.326], [-5.006, 11.648, 13.096], [-4.883, 16.06, 13.222], [3.129, 5.341, 14.353], [2.468, 3.513, 15.893], [3.53, 7.109, 15.909], [1.326, 5.986, 15.904], [2.45, 9.37, 16.0], [0.2, 8.145, 15.914], [1.299, 11.652, 15.9], [-0.881, 10.528, 15.877], [-3.089, 9.327, 15.942], [-2.015, 12.706, 15.921], [-4.202, 11.595, 15.847], [-3.077, 15.144, 15.884], [-5.26, 14.005, 16.094], [4.035, 8.769, 17.724], [1.852, 7.611, 17.724], [-0.331, 6.454, 17.724], [0.761, 9.926, 17.724], [-1.422, 8.769, 17.724], [-0.331, 12.242, 17.724], [-2.514, 11.084, 17.724], [-1.422, 14.557, 17.724], [-3.605, 13.399, 17.724], [-5.788, 12.242, 17.724], [-4.696, 15.714, 17.724], [2.943, 5.296, 17.724], [2.398, 3.56, 19.504], [3.489, 7.032, 19.504], [1.306, 5.875, 19.504], [2.398, 9.348, 19.504], [0.215, 8.19, 19.504], [1.306, 11.663, 19.504], [-0.876, 10.505, 19.504], [-3.059, 9.348, 19.504], [-1.968, 12.82, 19.504], [-4.15, 11.663, 19.504], [-3.059, 15.135, 19.504], [-5.242, 13.978, 19.504]]}, "notes_on_the_results": {"warnings": ["The film wasn't laid on the reconstruction whose surface energy is given, but on a costlier one. On the lower one its height, its structure and any barrier could differ a good deal."], "why_null": "Values of work_of_adhesion_J_per_m2, work_to_part_J_per_m2, work_to_part_before_sides_relax_J_per_m2, work_to_part_by_PET_MAD_J_per_m2, given_back_as_sides_relax_J_per_m2 and contact_angle_degrees that aren't known to be sound are left out."}, "run_times": ["search of a film's placings with PET-MAD (98 atoms): 81 s on 16 vCPUs (AMD EPYC).", "r²SCAN+rVV10 relaxation of a slab, 5 runs (48 to 98 atoms): 23 to 754 s each on 16 vCPUs (AMD EPYC)."]}